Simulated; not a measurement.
{"formula": "SrTaO2N", "space_group": "Cc", "property": "Raman spectrum", "method": {"name": "harmonic modes at Γ, from force constants, Born charges and Raman tensors by perturbation theory in r²SCAN, with Placzek's formula for a powder's areas at 532 nm and 300 K, off resonance", "program": "The DFT code, with our own scripts for the modes, their symmetries and their areas", "known_error": "In our tests on 40 insulators, half of 110 measured Raman lines were met within 1.4%, and nine in ten within 7%; the line of largest area was the one that is measured strongest in 8 of 10 crystals (whose spectra we took from memory), and no efficiency was set against a measured one."}, "notes": ["Strongest means of largest area. Widths aren't calculated, and a narrow line may stand taller.", "Only a few kinds of bond are examined in naming a mode's motion, so it may also stretch others.", "Stability away from Γ wasn't calculated.", "The values leave out spin–orbit coupling.", "The remaining notes are on the crystal's structure and ground state.", "The gap in r²SCAN is typically 20 to 30% too narrow, by our tests."], "caution": "Some of these results are doubtful; see the notes after them.", "values": {"lines_allowed_by_symmetry": 27, "strongest_line_cm-1": 195, "strongest_line_percent_of_area": 23, "strongest_line_efficiency_1e-9_per_cm_per_sr": 4500, "total_efficiency_1e-9_per_cm_per_sr": 19000, "lines": [{"frequency_cm-1": 50, "symmetry": "A″", "area_percent_of_strongest": null, "kinetic_energy_and_motion": "O 74%, N 18%"}, {"frequency_cm-1": 62, "symmetry": "A′", "area_percent_of_strongest": 43, "kinetic_energy_and_motion": "O 61%, Sr 23%"}, {"frequency_cm-1": 120, "symmetry": "A″", "area_percent_of_strongest": "<1", "kinetic_energy_and_motion": "Sr 93%"}, {"frequency_cm-1": 129, "symmetry": "A′", "area_percent_of_strongest": 3, "kinetic_energy_and_motion": "Sr 64%, Ta 19%"}, {"frequency_cm-1": 142, "symmetry": "A″", "area_percent_of_strongest": 2, "kinetic_energy_and_motion": "Sr 94%"}, {"frequency_cm-1": 142, "symmetry": "A′", "area_percent_of_strongest": 1, "kinetic_energy_and_motion": "Sr 56%, Ta 20%"}, {"frequency_cm-1": 151, "symmetry": "A′", "area_percent_of_strongest": 2, "kinetic_energy_and_motion": "Sr 92%"}, {"frequency_cm-1": 157, "symmetry": "A″", "area_percent_of_strongest": 3, "kinetic_energy_and_motion": "Sr 75%, Ta 24%"}, {"frequency_cm-1": 175, "symmetry": "A′", "area_percent_of_strongest": 41, "kinetic_energy_and_motion": "O 78%, Ta 18%"}, {"frequency_cm-1": 195, "symmetry": "A′", "area_percent_of_strongest": 100, "kinetic_energy_and_motion": "O 39%, Ta 31%, N 30%"}, {"frequency_cm-1": 202, "symmetry": "A′", "area_percent_of_strongest": 95, "kinetic_energy_and_motion": "O 44%, N 31%, Ta 21%"}, {"frequency_cm-1": 220, "symmetry": "A″", "area_percent_of_strongest": 26, "kinetic_energy_and_motion": "Ta 50%, O 38%"}, {"frequency_cm-1": 235, "symmetry": "A″", "area_percent_of_strongest": 6, "kinetic_energy_and_motion": "Ta 51%, O 36%"}, {"frequency_cm-1": 242, "symmetry": "A′", "area_percent_of_strongest": 10, "kinetic_energy_and_motion": "Ta 64%, O 22%"}, {"frequency_cm-1": 251, "symmetry": "A″", "area_percent_of_strongest": 7, "kinetic_energy_and_motion": "Ta 58%, O 29%"}, {"frequency_cm-1": 268, "symmetry": "A″", "area_percent_of_strongest": 6, "kinetic_energy_and_motion": "Ta 47%, O 42%"}, {"frequency_cm-1": 278, "symmetry": "A′", "area_percent_of_strongest": 32, "kinetic_energy_and_motion": "O 58%, N 38%"}, {"frequency_cm-1": 310, "symmetry": "A″", "area_percent_of_strongest": 2, "kinetic_energy_and_motion": "O 77%, N 21%"}, {"frequency_cm-1": 441, "symmetry": "A″", "area_percent_of_strongest": "<1", "kinetic_energy_and_motion": "O 58%, N 41%"}, {"frequency_cm-1": 444, "symmetry": "A′", "area_percent_of_strongest": "<1", "kinetic_energy_and_motion": "O 76%, N 23%"}, {"frequency_cm-1": 466, "symmetry": "A″", "area_percent_of_strongest": "<1", "kinetic_energy_and_motion": "N 52%, O 48%"}, {"frequency_cm-1": 525, "symmetry": "A′", "area_percent_of_strongest": "<1", "kinetic_energy_and_motion": "O 90%; stretches Ta–O"}, {"frequency_cm-1": 539, "symmetry": "A″", "area_percent_of_strongest": "<1", "kinetic_energy_and_motion": "O 76%, N 23%; stretches Ta–O"}, {"frequency_cm-1": 589, "symmetry": "A′", "area_percent_of_strongest": "<1", "kinetic_energy_and_motion": "O 82%, N 17%; stretches Ta–O"}, {"frequency_cm-1": 624, "symmetry": "A″", "area_percent_of_strongest": 6, "kinetic_energy_and_motion": "O 78%, N 21%; stretches Ta–O"}, {"frequency_cm-1": 712, "symmetry": "A′", "area_percent_of_strongest": 37, "kinetic_energy_and_motion": "N 93%; stretches Ta–N"}, {"frequency_cm-1": 987, "symmetry": "A″", "area_percent_of_strongest": 1, "kinetic_energy_and_motion": "N 72%, O 27%; stretches Ta–N"}], "optical_modes_by_where_symmetry_allows_them": {"Raman and infrared": "13A′ + 14A″"}, "mean_electronic_permittivity": 6.08}, "structure": {"cell": {"a": 9.792, "b": 5.763, "c": 5.744, "beta": 125.68}, "sites": [["Sr", "4a", 0, 0.2493, 0], ["Ta", "4a", 0.2479, 0.2666, 0.7511], ["O", "4a", 0.2151, 0.0046, 0.4352], ["O", "4a", 0.4929, 0.1993, 0.971], ["N", "4a", 0.267, 0.4959, 0.0048]], "relaxed_in": "r²SCAN", "starting_structure": "a calculated one from the Open Quantum Materials Database"}, "ground_state": {"method": "r²SCAN", "program": "dft", "energy_above_hull_meV_per_atom": 0, "magnetic_order": "none"}, "notes_on_the_results": {"notes": ["Its lines under 50 cm⁻¹ aren't counted among the strongest, in the shares or in the efficiencies. They lie close to the laser's own line, and their areas go nearly as the inverse square of an unsure frequency. As calculated, and in percent of the strongest line above 50 cm⁻¹, the area is 52 at 50 cm⁻¹.", "The line at 202 cm⁻¹ is 95% as strong as the strongest, so a small error could make them change places.", "In the vibration at 195 cm⁻¹, with the largest move of an atom taken as 0.1 Å, the first-order changes of length include −0.03 to +0.04 Å for Ta–N (1.89 to 2.05 Å long), −0.08 to +0.05 Å for Ta–O (1.99 to 2.23 Å long, and changing most at 2.23), −0.07 to +0.06 Å for Sr–O (2.56 to 3.01 Å long, and changing most at 3.01) and −0.09 to +0.09 Å for Sr–N (2.72 to 2.96 Å long, and changing most at 2.96).", "For the three strongest lines above 50 cm⁻¹, the sites with at least 15% of the kinetic energy are: Ta (31%), N (30%) and O2 (25%) in the A′ line at 195 cm⁻¹; O2 (39%), N (31%) and Ta (21%) in the A′ line at 202 cm⁻¹; O1 (55%) and Sr (23%) in the A′ line at 62 cm⁻¹. An element's sites are numbered in the structure's order.", "With a least direct gap of only 1.66 eV in r²SCAN, the Raman strengths are rough, and in our test a gap of 1.2 eV gave ZnO the wrong strongest line. They grow fast as a gap narrows, so any error in the gap shows in them, and a laser of 2.33 eV that is near the real gap, or above it, gives other strengths, by resonance.", "Polar modes are given at their transverse frequencies, with only the Raman area that is scattered within about 15 cm⁻¹ of those. Their longitudinal and oblique waves scatter at other frequencies, up to 1017 cm⁻¹, and are left out of the lines, the total and the shares.", "The remaining notes are on the crystal's structure and ground state.", "The crystal's relaxation began in space group P1 with 10 atoms in the primitive cell, and ended within 0.03 Å of the higher symmetry of space group Cc."]}, "run_times": {"this_property": ["r²SCAN DFPT Γ-point phonons, permittivity and Born charges with their ground state (10 atoms, 5×5×5 k-mesh, further k-points of its own for the field's response): 48 s on 16 vCPUs (AMD EPYC).", "r²SCAN DFPT Γ-point phonons with their ground state (10 atoms, 8×8×8 k-mesh): 60 s on 16 vCPUs (AMD EPYC).", "r²SCAN DFPT Raman tensors and χ⁽²⁾ with their ground state (10 atoms, 4×4×4 k-mesh, 7×7×7 k-mesh for the density and further k-points of its own for the field's response): 3.7 min on 16 vCPUs (AMD EPYC).", "Together these used 87 vCPU-minutes."]}}